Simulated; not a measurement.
{"formula": "BaAg2SnTeS3", "space_group": "P1", "property": "lattice thermal conductivity", "of": {"temperature_K": 300}, "method": {"name": "the phonons' Boltzmann equation with three-phonon, four-phonon and isotope scattering, and wave-like tunnelling between branches, on forces from r²SCAN+rVV10", "program": "The DFT code, phono3py 4.13 and FourPhonon 1.3, with our own scripts for the force constants", "known_error": "In our tests near 300 K, some in PBEsol, crystals that were too anharmonic for this method or had imaginary modes came out at 0.3 to 4 times the measured value."}, "notes": ["Te and S are ordered here on sites with like surroundings, over which a real sample may mix them at random. The conductivity is the ordered model's. Scattering by disorder is left out, so the disordered alloy's may be several times lower, above all where it mixes unlike masses.", "An element's sites are numbered in the order in which the structure lists them.", "Wavevectors q are in the reciprocal axes of the conventional cell.", "The values leave out spin–orbit coupling.", "The remaining notes are on the crystal's structure and ground state.", "r²SCAN+rVV10 puts Cu's and Ag's filled d levels too high, so such a compound's gap is typically 0.6 to 1.1 eV too narrow, and can close."], "caution": "Some of these results are doubtful; see the notes after them.", "values": {"conductivity_W_per_m_K": null}, "structure": {"cell": {"a": 6.389, "b": 6.461, "c": 6.669, "alpha": 112.55, "beta": 114.4, "gamma": 99.25}, "sites": [["Ag", "1a", 0, 0, 0], ["Ag", "1a", 0.3959, 0.3337, 0.018], ["Ba", "1a", 0.2113, 0.6538, 0.5408], ["Sn", "1a", 0.661, 0.1116, 0.4729], ["Te", "1a", 0.0372, 0.5102, 0.9189], ["S", "1a", 0.2908, 0.143, 0.4709], ["S", "1a", 0.6545, 0.1035, 0.1055], ["S", "1a", 0.7195, 0.7677, 0.5132]], "relaxed_in": "r²SCAN+rVV10", "starting_structure": "a calculated one from the Open Quantum Materials Database"}, "ground_state": {"method": "r²SCAN+rVV10", "program": "dft", "energy_above_hull_meV_per_atom": 56, "magnetic_order": "none"}, "notes_on_the_results": {"notes": ["The conductivity isn't settled, since at 300 K the calculated widths of its phonons are on average 25.2% of their frequencies, counting none as over 100%, and we trust this perturbation theory only up to 8%. Without four-phonon scattering, whose calculated rates are unsure once they are so high, the mean width would be 11.6%. The fitted force constants give no imaginary phonon.", "The solution itself came to 0.26 W/(m K), as a mean over directions. That and the figures below may be far off, and count as no values. In our tests, crystals that were too anharmonic mostly came out at 0.4 to 0.9 times their measured conductivities, but CuI at 4 times. The force constants were fitted to the forces in 296 randomly displaced supercells, with Born charges found by perturbation theory with r²SCAN.", "By direction, the solution came to 0.24 W/(m K) along a, 0.25 along b and 0.30 along c, and its principal values are 0.20, 0.24 and 0.34. The lowest lies 30° from the normal to a and c.", "The heat capacity is 1.47 MJ/(m³ K). In displacements as large as classical thermal motion's, the cubic forces are 22% of the harmonic ones. The strongest bonds set that figure, which says little of a loosely held atom. Over all the modes, most of which carry little heat, the phonons' widths are on average 25.2% of their frequencies, and would be 11.6% without four-phonon scattering. Four-phonon collisions make 39% of the scattering of those that carry the heat.", "Half of the heat is carried by phonons below 76 cm⁻¹, and nine tenths below 191, in a spectrum that reaches 362 and whose widest gap runs from 278 to 328. Half is carried by free paths of over 0.48 nm, in modes that hold 7.2% of the heat capacity. Half is carried by phonons that are faster than 0.86 km/s, and half by those that live longer than 0.60 ps. These medians follow whichever modes still carry the heat, so more scattering can raise them.", "By frequency, in steps of 25 cm⁻¹ from zero, the shares of the heat are 18, 15, 17, 17, 13, 5, 3, 5 and 2%, with 5% above 225. By branch, counted from the lowest at each wavevector, the first 6 carry 10, 7, 7, 5, 7 and 5%, and the other 18 together 59%.", "These are the 8 modes with the largest shares of the heat on this mesh of 1,331 wavevectors, each with its number of equivalent wavevectors, its frequency, speed and lifetime, and their joint share: branch 1 at q = (0, 1/11, 0), ×2, 7 cm⁻¹, 1.6 km/s, 13 ps, 2.6%; branch 3 at q = (1/11, 0, −1/11), ×2, 15 cm⁻¹, 2.5 km/s, 4.5 ps, 2.2%; branch 1 at q = (−1/11, 1/11, 1/11), ×2, 12 cm⁻¹, 1.6 km/s, 10 ps, 1.7%; branch 3 at q = (1/11, 0, 0), ×2, 16 cm⁻¹, 2.7 km/s, 1.7 ps, 1.0%; branch 1 at q = (1/11, 0, −1/11), ×2, 8 cm⁻¹, 1.9 km/s, 3.6 ps, 0.9%; branch 1 at q = (1/11, 0, −2/11), ×2, 14 cm⁻¹, 1.4 km/s, 5.3 ps, 0.6%; branch 1 at q = (0, 1/11, −1/11), ×2, 8 cm⁻¹, 1.4 km/s, 4.2 ps, 0.6%; branch 1 at q = (0, 0, 1/11), ×2, 9 cm⁻¹, 1.7 km/s, 2.8 ps, 0.6%. The modes nearest Γ also stand for the longer waves that the mesh misses, so their shares, and those of the lowest frequencies, depend on the mesh. The four-phonon rates are sampled at random, so the lifetime and share of a mode that is scattered mostly that way can be far off.", "It would be 43% higher without four-phonon scattering, the same with one isotope of each element, and the same by relaxation times, which treat every collision as resisting the flow. Tunnelling between modes gives 74% of it, or 0.19 W/(m K), which is left out of the shares of the heat above. In grains of 100 nm, whose walls scatter every phonon, it is 0.26 W/(m K), or 100% as much. That includes 0.19 W/(m K) of tunnelling, which was calculated again with the walls' scattering added to the modes' widths. Of the heat in those grains, tunnelling aside, half is carried below 77 cm⁻¹ and nine tenths below 192, and the lowest three branches carry 23%. With tunnelling, the conductivity within such a grain is 0.24 W/(m K) along a, 0.25 along b and 0.29 along c. Tunnelling isn't calculated again for the mean values without four-phonon scattering and with one isotope of each element, but is held at 0.19 W/(m K).", "By the fitted force constants, the lowest optical mode at Γ is 25 cm⁻¹, with 83% of its kinetic energy on Ag (82% on Ag2); and the lowest mode of the waves that double the cell, at q = (1/2, 1/2, 1/2), is 11 cm⁻¹, with 94% of its kinetic energy on Ag (90% on Ag2). Under 40 cm⁻¹ the fit can be off by tens of cm⁻¹, and can hide a weak instability. A mode can be low because its atoms are heavy, so these shares needn't show which atom is held most loosely.", "At 300 K its phonons are strongly damped. Heat then also shifts their frequencies, which is left out, and can change the value by a third or more.", "In its harmonic spectrum, by frozen waves, a mode at Γ or on the zone's boundary is too soft, beside the calculation's noise, to be sure of its frequency or that it's real."]}, "run_times": {"this_property": ["Drawing of randomly displaced supercells: 1 s on 4 vCPUs (AMD EPYC).", "r²SCAN+rVV10 single point, 210 runs: from 6 s (40 atoms, 6 k-points) to 42 s (40 atoms, 16 k-points) on 16 vCPUs, summing to 55 min.", "r²SCAN+rVV10 single point, 90 runs (24 atoms): from 19 s (9 k-points) to 64 s (12 k-points) on 4 vCPUs (Intel Xeon), summing to 62 min.", "r²SCAN DFPT permittivity and Born charges with their ground state (8 atoms, 5×5×5 k-mesh, further k-points of its own for the field's response): 69 s on 16 vCPUs (Intel Xeon).", "phono3py and FourPhonon, phonon Boltzmann transport with three-phonon scattering and randomly sampled four-phonon processes, after a fit of force constants to given forces (8 atoms, 1,331 three-phonon q-points): 12 min on 16 vCPUs (Intel Xeon).", "Together these used 22 vCPU-hours."]}}